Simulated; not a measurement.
{"formula": "Nb4AlC3", "space_group": "P6_3/mmc", "property": "relaxed structure and ground state", "method": {"name": "MS2", "program": "VASP 6.6.1", "in_general": "The crystal is relaxed with density functional theory in VASP, a plane-wave PAW code, using MS2, a meta-GGA functional, with spin. DFT starts from a learned potential's guess (PET-MAD or PET-OMat) where that lies near the starting structure, and from the starting structure too where the guess goes far. A few collinear magnetic orders are tried wherever a moment survives, and the relaxation keeps the starting symmetry unless such an order lowers it. All this is at 0 K, for perfectly ordered crystals, without zero-point energy, spin–orbit coupling, a Hubbard U or long-range dispersion forces. VASP gives the energies, forces and stresses, and our own optimiser moves the atoms and the cell, with the stress corrected for the finite cutoff. In our tests, runs on one structure settled in states up to 0.17 eV per atom apart, and volumes were up to 8% too small."}, "structure": {"cell": {"a": 3.133, "c": 24.208}, "sites": [["Nb", "4e", 0, 0, 0.1569], ["Nb", "4f", "1/3", "2/3", 0.0551], ["Al", "2c", "1/3", "2/3", 0.25], ["C", "2a", 0, 0, 0], ["C", "4f", "1/3", "2/3", 0.6081]], "relaxed_in": "MS2", "starting_structure": "a calculated one from the Materials Project", "before_relaxation": {"space_group": "P6_3/mmc", "cell": {"a": 3.16, "c": 24.365}, "sites": [["Nb", "4e", 0, 0, 0.1572], ["Nb", "4f", "1/3", "2/3", 0.0552], ["Al", "2c", "1/3", "2/3", 0.25], ["C", "2a", 0, 0, 0], ["C", "4f", "1/3", "2/3", 0.6087]]}}, "values": {"volume_Å3_per_atom": 12.86, "density_g_per_cm3": 7.01, "formation_energy_eV_per_atom": -0.587, "band_gap_eV": 0.0, "magnetic_order": "none"}, "notes_on_the_results": {"notes": ["Relaxed Nb₄AlC₃: space group P6_3/mmc, 16 atoms in the primitive cell, 12.86 Å³ per atom, 7.01 g/cm³", "Neighbours: Nb1 has 3 C at 2.16 Å, 3 Al at 2.89 Å and 9 Nb (3 at 3.06 and 6 at 3.13 Å). Nb2 has 6 C (3 at 2.22 and 3 at 2.25 Å) and 12 Nb (3 at 3.06, 6 at 3.13 and 3 at 3.22 Å) [NbC₆ octahedron]. Al has 6 Nb at 2.89 Å and 6 Al at 3.13 Å [anticuboctahedron]. C1 has 6 Nb at 2.25 Å. C2 has 6 Nb (3 at 2.16 and 3 at 2.22 Å).", "Formation energy: −0.587 eV per atom, from bcc Nb (space group Im-3m), fcc Al (space group Fm-3m) and graphite (space group P6_3/mmc).", "Magnetism: no moments. No lower state came from starting with parallel spins.", "Band gap (MS2): none, so it is a metal. Its electrons could fill whole bands, but these overlap the next by at least 1.44 eV. The density of states at the Fermi level, averaged over about 0.1 eV, is 0.29 per eV per atom."]}, "run_times": {"this_calculation": ["VASP, MS2 single point, 4 runs (16 atoms): from 5.1 min (200 k-points, light settings) to 12 min (338 k-points) on 4 vCPUs, summing to 33 min.", "The learned potential PET-OMat, finite-difference Hessian to precondition DFT's relaxation (16 atoms): 11 s on 4 vCPUs (AMD EPYC).", "VASP, MS2 relaxation (16 atoms, 200 k-points, 4 steps): 7.7 min on 16 vCPUs (AMD EPYC).", "VASP, MS2 single point with band energies (16 atoms, 338 k-points, bands at 90 k-points): 7.8 min on 16 vCPUs (Intel Xeon).", "Together these used 6.4 vCPU-hours."]}}